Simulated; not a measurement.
{"formula": "Ba2AlGe3", "space_group": "Pmm2", "property": "electric field gradients and quadrupole couplings", "method": {"name": "r²SCAN", "program": "dft", "known_error": "In our tests on 74 crystals, 83 quadrupole couplings of various elements lay typically 10% from the measured ones, and within 25% four times in five, though small ones can be far off."}, "notes": ["The gradients are for atoms at rest. Vzz is the tensor's principal value of largest size. A coupling is the size of eQVzz/h, for the isotope's tabulated quadrupole moment Q (Stone, IAEA, INDC(NDS)-0833, 2021). A site's number counts its element's sites in the structure's order."], "caution": "Some of these results are doubtful; see the notes after them.", "values": {"sites": {"Ba1": {"Vzz_1e21_V_per_m2": 1.12, "asymmetry": 0.14, "isotope": "137Ba", "quadrupole_coupling_size_MHz": 6.37, "highest_NQR_line_MHz": 3.19}, "Ba2": {"Vzz_1e21_V_per_m2": -0.39, "asymmetry": 0.2, "isotope": "137Ba", "quadrupole_coupling_size_MHz": 2.2, "highest_NQR_line_MHz": 1.11}, "Al": {"Vzz_1e21_V_per_m2": 0.2, "asymmetry": 0.85, "Vzz_axis": "along c (towards a neighbouring Ge)", "isotope": "27Al", "quadrupole_coupling_size_MHz": 0.695, "highest_NQR_line_MHz": 0.188}, "Ge1": {"Vzz_1e21_V_per_m2": 10.1, "asymmetry": 0.75, "isotope": "73Ge", "quadrupole_coupling_size_MHz": 47.9, "highest_NQR_line_MHz": 7.62}, "Ge2": {"Vzz_1e21_V_per_m2": -12.7, "asymmetry": 0.27, "isotope": "73Ge", "quadrupole_coupling_size_MHz": 60.3, "highest_NQR_line_MHz": 9.99}, "Ge3": {"Vzz_1e21_V_per_m2": 7.0, "asymmetry": 0.43, "isotope": "73Ge", "quadrupole_coupling_size_MHz": 33.2, "highest_NQR_line_MHz": 5.44}}}, "structure": {"cell": {"a": 4.428, "b": 5.082, "c": 7.505}, "sites": [["Ba", "1a", 0, 0, 0], ["Ba", "1c", 0.5, 0, 0.4749], ["Al", "1b", 0, 0.5, 0.6565], ["Ge", "1b", 0, 0.5, 0.3211], ["Ge", "1d", 0.5, 0.5, 0.1536], ["Ge", "1d", 0.5, 0.5, 0.8158]], "relaxed_in": "r²SCAN", "starting_structure": "a calculated one from the Alexandria database"}, "ground_state": {"method": "r²SCAN", "program": "dft", "energy_above_hull_meV_per_atom": 66, "magnetic_order": "none"}, "notes_on_the_results": {"notes": ["By Löwdin's projections, Al's p orbital along the axis of Vzz holds 0.65 electrons, and the two across it 0.73 each on average. These counts move charge from anions to cations, so they compare only between sites with like neighbours, and to about 0.03 electron. In our tests an imbalance of under 0.2 electron followed the gradient poorly.", "At Ba1, Ba2, Ge1, Ge2 and Ge3, a coarser mesh of k-points may change the gradient by up to a quarter, or by 0.04 × 10²¹ V/m² where it is small.", "Where the asymmetry is near 1, Vzz's sign and axis say little."]}, "run_times": {"this_property": ["r²SCAN single point with electric field gradients (6 atoms, 2,288 k-points): 22 s on 16 vCPUs (AMD EPYC).", "r²SCAN single point with electric field gradients (6 atoms, 1,080 k-points): 48 s on 4 vCPUs (AMD EPYC).", "r²SCAN single point (6 atoms, 540 k-points): 33 s on 4 vCPUs (AMD EPYC).", "Together these used 11 vCPU-minutes."]}}